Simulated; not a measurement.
{"formula": "Mn2NbSi", "space_group": "Fm-3m", "property": "Bader charges", "method": {"name": "r²SCAN, with Bader's analysis of the density", "program": "our DFT code", "known_error": "In our tests on over 100 crystals, our DFT code's and VASP's mean charges of an element differed by 0.01 e in the median, and by about 0.3 e at most, in perchlorates, where our DFT code's match a calculation with all the electrons."}, "notes": ["A Bader charge is not an oxidation state: in a salt it's usually smaller, and in an alloy it also counts how the atoms share the space.", "Our own script averages the atoms' charges, and gives any maximum of the density on a bond between two like atoms of a non-metal or metalloid to those atoms.", "Electrons between the atoms, as in an electride, count as an atom's unless the density has a maximum there.", "The remaining notes are on the crystal's structure and ground state.", "r²SCAN can give a metal moments that are too large, or that the real one lacks, and can choose the wrong order.", "r²SCAN's large moments on Mn made several metals' volumes over 5% too large in our tests."], "caution": "The crystal's structure or ground state is in some doubt; see the notes after the results.", "structure": {"cell": {"a": 6.078}, "sites": [["Mn", "8c", 0.25, 0.25, 0.25], ["Nb", "4a", 0, 0, 0], ["Si", "4b", 0.5, 0.5, 0.5]], "relaxed_in": "r²SCAN", "starting_structure": "a calculated one from the Open Quantum Materials Database"}, "values": {"mean_charges_e": {"Mn": 0.16, "Nb": 0.58, "Si": -0.89}, "mean_basin_volumes_Å3": {"Mn": 12.1, "Nb": 14.9, "Si": 17.1}}, "ground_state": {"method": "r²SCAN", "program": "our DFT code", "energy_above_hull_meV_per_atom": 232, "magnetic_order": "ferrimagnetic", "kind_of_order_is_decided_in_this_method": false}, "notes_on_the_results": {"notes": ["The remaining notes are on the crystal's structure and ground state.", "The search of magnetic orders also led to another form, with space group Fm-3m and 12.41 Å³ per atom, which is 10 meV per atom lower, and which the energy above the hull doesn't count."]}, "run_times": {"this_property": ["Our DFT code, r²SCAN single point with Bader charges (4 atoms, 16×16×16 k-mesh, spin-polarised): 37 s on 4 vCPUs (Intel Xeon)."]}}